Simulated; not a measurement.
{"formula": "Cs2WO4", "space_group": "Pnma", "property": "refractive index and optical absorption", "method": {"name": "r²SCAN by independent particles, moved to HSE06's gap, without excitons, local fields, phonons or spin–orbit coupling", "program": "dft", "known_error": "In our tests on 54 crystals with direct gaps over 1.2 eV, it missed the refractive index measured below the gap by 3% on average, while Abbe numbers were about a quarter too high, and absorption near the edge was often only half the measured."}, "notes": ["If p, d or f levels of W form a band edge, spin–orbit coupling mixes them, which can brighten a weak or forbidden transition, though not one that parity forbids.", "The onsets share the error of HSE06's gap. In our tests on 35 oxides of early transition metals to which it gave over 4 eV, HSE06's gap was always wider than the measured one, mostly an edge of absorption, by 1.0 eV on average.", "The remaining notes are on the crystal's structure and ground state.", "In a wide-gap oxide of Ti, V, Nb, Ta, Mo or W, the gap in r²SCAN is typically 0 to 15% below the measured edge of absorption, by our tests."], "values": {"refractive_index_at_long_wavelengths": 1.72, "electronic_permittivity": 2.96, "refractive_index_at_589_nm": 1.75, "refractive_index_at_589_nm_by_polarisation": {"along a": 1.75, "along b": 1.75, "along c": 1.74}, "birefringence_at_long_wavelengths": 0.011, "birefringence_at_589_nm": 0.012, "abbe_number": 44, "onset_of_direct_absorption_at_1_per_μm_eV": 6.66, "onset_above_band_gap_eV": 0.26, "onset_of_direct_absorption_at_10_per_μm_eV": 6.73, "direct_absorption_at_589_nm_per_μm": 0, "efficiency_of_an_ideal_solar_cell_0.5_μm_thick_by_direct_absorption_percent": 0.0}, "structure": {"cell": {"a": 8.555, "b": 6.575, "c": 11.686}, "sites": [["Cs", "4c", 0.0084, 0.25, 0.208], ["Cs", "4c", 0.3298, 0.25, 0.9163], ["W", "4c", 0.2767, 0.25, 0.5784], ["O", "4c", 0.2056, 0.25, 0.4348], ["O", "4c", 0.4845, 0.25, 0.5792], ["O", "8d", 0.2056, 0.0281, 0.6489]], "relaxed_in": "r²SCAN", "starting_structure": "a calculated one from the Materials Project"}, "ground_state": {"method": "r²SCAN", "program": "dft", "energy_above_hull_meV_per_atom": 0, "magnetic_order": "none"}, "notes_on_the_results": {"notes": ["Every transition is moved up by 0.87 eV, which makes the least direct gap 6.40 eV, as in HSE06. That is also its band gap.", "The transition across r²SCAN's least direct gap, at Γ, is forbidden or nearly so: its Kane energy 2|p|²/m is under 0.01 eV. The first transition at that point whose mean Kane energy is 1 eV or more lies 0.38 eV higher.", "The polarisations' onsets lie close together: their spread, from where one reaches 1 per μm to where all do, is 0.07 eV.", "Up to 13 eV, the mean ε₂, smoothed, has peaks of 6.2 at 7.1 eV, 2.8 at 8.6 eV, 4.8 at 9.8 eV and 4.4 at 10.7 eV."]}, "run_times": {"this_property": ["HSE06 single point with band energies (28 atoms, 12 k-points, bands at 9 k-points): 51 s on 32 vCPUs (AMD EPYC).", "r²SCAN single point with independent-particle optics, 2 runs (28 atoms, 36 k-points): 64 s (1 k-point for the optics, 97 empty bands) and 20 min (151 empty bands) on 4 vCPUs (AMD EPYC).", "Together these used 1.8 vCPU-hours."]}}